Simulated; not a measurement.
{"formula": "HfTiSi2As2", "space_group": "P4mm", "property": "plasma frequency and Fermi velocity", "method": {"name": "r²SCAN", "program": "The DFT code and BoltzTraP2 26.3.1", "known_error": "In our tests on 28 metals, its plasma frequencies missed the measured ones by 13% in the median and were mostly too high, most of all in the magnets Fe and FeSn, at 1.7 and 2.6 times the measured."}, "notes": ["BoltzTraP2 interpolated the bands from 476 irreducible k-points. The sums over the Fermi surface are at 300 K, without spin–orbit coupling. The plasma frequency is Drude's, unscreened. All electrons are taken to have one mean free path λ, which isn't calculated. Correlations that make electrons heavier are left out."], "values": {"plasma_frequency_eV": 4.72, "rms_fermi_velocity_1e5_m_per_s": 6.73, "resistivity_times_mean_free_path_1e-16_ohm_m2": 15.5, "lowest_plasma_frequency_eV": 2.48, "highest_plasma_frequency_eV": 5.51, "resistivity_times_mean_free_path_along_best_axis_1e-16_ohm_m2": 11.6, "resistivity_times_mean_free_path_along_worst_axis_1e-16_ohm_m2": 47.9}, "structure": {"cell": {"a": 3.525, "c": 8.058}, "sites": [["Hf", "1a", 0, 0, 0], ["Ti", "1b", 0.5, 0.5, 0.4761], ["Si", "2c", 0.5, 0, 0.7286], ["As", "1a", 0, 0, 0.3633], ["As", "1b", 0.5, 0.5, 0.1323]], "relaxed_in": "r²SCAN", "starting_structure": "a calculated one from the Open Quantum Materials Database"}, "ground_state": {"method": "r²SCAN", "program": "dft", "energy_above_hull_meV_per_atom": 45, "magnetic_order": "none"}, "notes_on_the_results": {"notes": ["The plasma frequency is 5.51 eV in the ab plane and 2.48 along c, with a root mean square of 4.72. On their own k-mesh, these sums have 0.31 states per eV and atom at the Fermi level.", "The resistivity times λ is 11.6 × 10⁻¹⁶ Ω m² in the ab plane and 47.9 along c, with a harmonic mean of 15.5."]}, "run_times": {"this_property": ["r²SCAN single point with band energies, 4 runs (6 atoms, 432 k-points): from 13 s (bands at 84 k-points) to 39 s (bands at 320 k-points) on 4 vCPUs (AMD EPYC), summing to 1.8 min.", "r²SCAN single point with band energies (6 atoms, 432 k-points, bands at 476 k-points): 9 s on 16 vCPUs (AMD EPYC).", "BoltzTraP2, band interpolation and Boltzmann transport, 3 runs (6 atoms, 4 bands): from 6 s (84 irreducible k-points) to 8 s (196 irreducible k-points) on 4 vCPUs (Intel Xeon), summing to 21 s.", "Together these used 11 vCPU-minutes."]}}